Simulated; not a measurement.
{"formula": "CoSb3", "space_group": "Im-3", "property": "thermal expansion", "method": {"name": "the quasi-harmonic approximation to first order (Grüneisen's relation), by finite displacements in r²SCAN", "program": "The DFT code for the forces and stresses, with our own scripts for the phonons and their sums", "known_error": "In our test of r²SCAN on 31 insulators without moments, mostly simple and all bonded in three dimensions, the mean coefficient near 300 K was typically 9% from the measured one, and nine in ten were within 20%."}, "notes": ["The phonons are frozen waves at one special wavevector, in a supercell of 32 atoms, with the crystal pulled and pushed by up to 0.8%.", "The modes and the stiffness are kept as at 0 K, so above 300 K a real crystal's coefficient usually rises further than these do.", "The full quasi-harmonic approximation, which lets the crystal soften as it swells and here, as a simplification, takes each frequency as a straight line in the strain, tends to overshoot in insulators.", "In our test, a finer set of wavevectors typically moved the Grüneisen parameter of a group of modes by under 0.1, but by up to 0.4, and its mean frequency by up to 6%.", "The listed modes are at the volume of 0 K, and their Grüneisen parameters are for pressure from all sides. A single mode's is less sure than a group's, above all at a low frequency.", "Left out are defects, melting and other changes of phase, and any anharmonicity beyond the modes' shift with strain.", "A mean coefficient is over the directions, and at one temperature unless a range is named. The bulk moduli are Reuss's bound. Those at 0 and 300 K are the static lattice's at those temperatures' volumes, so they have only the softening that comes from swelling. The modes are grouped by frequency, and their Grüneisen parameters are weighted by heat capacity. Those, the thermal pressures and any compliances are at the volume of 0 K with zero-point motion, and the mean coefficient is the thermal pressure over three times the modulus there.", "The values leave out spin–orbit coupling."], "caution": "The crystal's structure or ground state is in some doubt; see the notes after the results.", "values": {"mean_linear_expansion_at_300_K_1e-6_per_K": 8.5, "mean_linear_expansion_by_temperature_1e-6_per_K": {"100 K": 5.4, "200 K": 7.9, "300 K": 8.5, "400 K": 8.8, "500 K": 8.9, "700 K": 9.0, "1000 K": 9.0, "1300 K": 9.1}, "mean_linear_expansion_from_300_to_1000_K_1e-6_per_K": 8.9, "fully_quasi_harmonic_expansion_at_300_K_1e-6_per_K": 8.9, "mean_gruneisen_parameter_at_300_K": 1.38, "mean_frequency_by_third_of_the_modes_cm-1": {"lowest": 93, "middle": 150, "highest": 238}, "gruneisen_parameter_by_third_of_the_modes": {"lowest": 0.9, "middle": 1.4, "highest": 1.8}, "part_of_mean_expansion_by_third_of_the_modes_1e-6_per_K": {"lowest": 2.0, "middle": 3.0, "highest": 3.5}, "thermal_pressure_at_300_K_MPa_per_K": 2.3, "zero_point_swelling_percent_of_volume": 0.35, "volume_at_300_K_Å3_per_atom": 23.41, "density_at_300_K_g_per_cm3": 7.52, "static_bulk_modulus_GPa": 92, "bulk_modulus_at_0_K_GPa": 91, "bulk_modulus_at_300_K_GPa": 89, "heat_capacity_at_constant_pressure_at_300_K_J_per_K_mol_atoms": 23.8, "specific_heat_at_300_K_J_per_g_K": 0.225, "calculated_wavevectors": [{"at": "N", "modes_as_cm-1_and_gruneisen_parameter": [[61, 0.6], [62, 0.7], [63, 0.6], [74, 0.1], [77, 0.9], [85, 0.9], [85, 0.6], [88, 0.6], [93, 1.3], [98, 0.7], [105, 0.9], [106, 1.0], [118, 1.7], [121, 1.3], [124, 1.6], [126, 1.5], [126, 0.9], [130, 1.3], [131, 1.5], [137, 1.1], [143, 1.6], [143, 1.2], [144, 1.2], [145, 1.5], [145, 1.5], [151, 1.5], [154, 1.5], [156, 1.5], [170, 1.63], [175, 1.67], [177, 1.68], [178, 1.52], [181, 1.7], [184, 1.7], [185, 1.55], [186, 1.6], [243, 1.83], [246, 1.73], [247, 1.7], [248, 1.76], [252, 1.99], [255, 1.95], [256, 1.9], [260, 1.83], [262, 1.98], [264, 1.97], [267, 1.89], [274, 1.89]]}]}, "measured": ["Measured: Grüneisen parameter 1.3 (powder, 300 K, 3αBVm/CV from X-ray expansion).", "Measured: bulk modulus 84 GPa (skutterudite).", "Measured: bulk modulus 90 GPa (skutterudite).", "Measured: bulk modulus 93 GPa (skutterudite).", "Measured: density 7.64 g/cm³ (skutterudite).", "Measured: density 7.64 g/cm³ (skutterudite, 298 K, X-ray density).", "Measured: linear thermal expansion coefficient 9.9 10⁻⁶/K (skutterudite, 300 to 800 K, synchrotron powder XRD).", "Measured: volume 23.05 Å³/atom (diffraction).", "Measured: volume 23.69 Å³/atom (diffraction)."], "structure": {"cell": {"a": 9.056}, "sites": [["Co", "8c", 0.25, 0.25, 0.25], ["Sb", "24g", 0, 0.1586, 0.334]], "relaxed_in": "r²SCAN", "starting_structure": "a measured one from the Crystallography Open Database"}, "ground_state": {"method": "r²SCAN", "program": "dft", "energy_above_hull_meV_per_atom": 0, "magnetic_order": "none"}, "notes_on_the_results": {"notes": ["The wavevectors were chosen by the learned potentials PET-OMAD and PET-MAD, which give 10.0 and 8.4 × 10⁻⁶/K for the mean coefficient at 300 K, on structures that the potentials relaxed and DFT didn't. In our tests such a set typically missed a denser one's mean coefficient by 1%, and one time in ten by 4%.", "No mode at these wavevectors has a negative Grüneisen parameter.", "In DFT the crystal has no imaginary mode at the wavevectors that were calculated for these numbers, near the volume that zero-point motion gives it. It is stable throughout the zone in the learned potentials PET-OMAD, PET-MAD and PET-OMat, on structures that the potentials relaxed and DFT didn't.", "A separate calculation of its harmonic spectrum, by frozen waves, found no imaginary mode at its own wavevectors.", "The remaining notes are on the crystal's structure and ground state.", "In r²SCAN, a gap as narrow as this crystal's is often half the real one, or less."]}, "run_times": {"this_property": ["The learned potential PET-OMAD, relaxation, and quasi-harmonic phonons in supercells (16-atom unit cell): 4.0 min on 4 vCPUs (AMD EPYC).", "The learned potential PET-MAD, relaxation, and quasi-harmonic phonons in supercells (16-atom unit cell): 4.0 min on 4 vCPUs (AMD EPYC).", "The learned potential PET-OMat, relaxation, and quasi-harmonic phonons in supercells (16-atom unit cell): 4.0 min on 4 vCPUs (AMD EPYC).", "r²SCAN single point (16 atoms, 6×6×6 k-mesh): 29 s on 4 vCPUs (AMD EPYC).", "r²SCAN single point, 9 runs (16 atoms, 6×6×6 k-mesh): 16 to 37 s each on 4 vCPUs, summing to 3.9 min.", "r²SCAN single point, 26 runs (32 atoms, 80 k-points): 61 s to 4.6 min each on 16 vCPUs, summing to 55 min.", "Together these used 16 vCPU-hours."]}}